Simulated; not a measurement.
{"formula": "CsCr5Se8", "space_group": "C2/m", "property": "Bader charges", "method": {"name": "r²SCAN, with Bader's analysis of the density", "program": "our DFT code", "known_error": "In our tests on over 100 crystals, our DFT code's and VASP's mean charges of an element differed by 0.01 e in the median, and by about 0.3 e at most, in perchlorates, where our DFT code's match a calculation with all the electrons."}, "notes": ["Sites are numbered by element in the order of the structure's list, and are given only where an element's atoms differ by 0.05 e or more.", "A Bader charge is not an oxidation state: in a salt it's usually smaller, and in an alloy it also counts how the atoms share the space.", "Our own script averages the atoms' charges, and gives any maximum of the density on a bond between two like atoms of a non-metal or metalloid to those atoms.", "The remaining notes are on the crystal's structure and ground state.", "r²SCAN can choose the wrong magnetic order, or give one to a crystal that really has none."], "caution": "The crystal's structure or ground state is in some doubt; see the notes after the results.", "structure": {"cell": {"a": 19.04, "b": 3.693, "c": 9.236, "beta": 104.82}, "sites": [["Cs", "2a", 0, 0, 0], ["Cr", "2d", 0, 0.5, 0.5], ["Cr", "4i", 0.1596, 0, 0.4812], ["Cr", "4i", 0.2049, 0, 0.8342], ["Se", "4i", 0.0758, 0, 0.6515], ["Se", "4i", 0.2608, 0, 0.3422], ["Se", "4i", 0.3279, 0, 0.0123], ["Se", "4i", 0.4122, 0, 0.6656]], "relaxed_in": "r²SCAN", "starting_structure": "a calculated one from the Materials Project"}, "values": {"mean_charges_e": {"Cs": 0.81, "Cr": 1.26, "Se": -0.89}, "charges_of_unlike_sites_e": {"Se1": -0.89, "Se2": -0.96, "Se3": -0.82, "Se4": -0.87}, "mean_basin_volumes_Å3": {"Cs": 34.5, "Cr": 10.8, "Se": 28.2}}, "ground_state": {"method": "r²SCAN", "program": "our DFT code", "energy_above_hull_meV_per_atom": 0, "magnetic_order": "ferromagnetic", "kind_of_order_is_decided_in_this_method": false}, "notes_on_the_results": {"notes": ["The remaining notes are on the crystal's structure and ground state.", "The magnetic order is undecided, since the lowest states are too close to rank with confidence.", "The gap depends on the order: in r²SCAN and on the same k-points, another state, with opposed spins and no net moment, has a gap that is 0.42 eV wider.", "Without a U, the gap in r²SCAN of a compound with moments on an open d shell can be several times too narrow."]}, "run_times": {"this_property": ["Our DFT code, r²SCAN single point with Bader charges (14 atoms, 150 k-points, spin-polarised): 50 s on 16 vCPUs (AMD EPYC)."]}}